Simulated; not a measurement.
{"formula": "BaSnBi", "space_group": "Immm", "property": "orbital make-up of the electronic states", "method": {"name": "r²SCAN+rVV10, with Löwdin's projections of the states", "program": "our DFT code", "known_error": "In our tests on 61 crystals, our DFT code and VASP agreed within 0.05 eV on a centre and 1 point on a share nine times in ten, but another choice of orbitals often changes a share by 10 to 60% of itself, and typically moves a centre by 0.1 eV, or by 0.3 for an early metal's d and 0.7 for a metal's p."}, "notes": ["Our DFT code projects the states on free atoms' orbitals, made orthogonal by Löwdin's method, and our own script averages over energy, so counts and shares are approximate.", "A shell's centre is the mean energy of the middle 80% of its filled states, over all its element's atoms, and its marks are the means around their 10% and 90% points. Its count includes its share of the bonds, so a formally empty shell has one too.", "Energies are from the Fermi level, and states are counted down to −17 eV. A shell may have gaps between its marks, so its centre is a mean and needn't be a level. Weight in a distant band can pull a mark far out, and the centre too.", "Densities of states are of both spins, and are converged to about 5%, except beside narrow peaks and in dips. Those at the Fermi level are averaged over about 0.1 eV, so beside a steep edge they take in its tail.", "The rest of the states lies in shells that aren't named, such as most elements' outer s, or in no orbital, as between the atoms. Most metals' empty p shells aren't projected on, so their neighbours' counts and shares take in part of that weight.", "The empty d shell of Ba is projected on for the shares, and not for the counts.", "The d shell of Ba is wide enough to take in part of the neighbours' states, so its weight at the Fermi level can be too high.", "These states are calculated without spin–orbit coupling, which would split Ba 5p, Bi 6p and Sn 5p."], "structure": {"cell": {"a": 5.26, "b": 9.016, "c": 9.546}, "sites": [["Ba", "4i", 0, 0, 0.2461], ["Sn", "4g", 0, 0.3415, 0], ["Bi", "4h", 0, 0.3249, 0.5]], "relaxed_in": "r²SCAN+rVV10", "starting_structure": "a calculated one from the Alexandria database"}, "values": {"filled_shells": {"Ba 5p": {"electrons_per_atom": 6.0, "centre_eV": -14.28, "lower_mark_eV": -14.4, "upper_mark_eV": -14.1}, "Sn 5s": {"electrons_per_atom": 1.6, "centre_eV": -7.01, "lower_mark_eV": -9.5, "upper_mark_eV": -2.3}, "Sn 5p": {"electrons_per_atom": 3.0, "centre_eV": -2.35, "lower_mark_eV": -7.3, "upper_mark_eV": -0.6}, "Bi 6s": {"electrons_per_atom": 1.8, "centre_eV": -11.03, "lower_mark_eV": -11.9, "upper_mark_eV": -5.7}, "Bi 6p": {"electrons_per_atom": 3.7, "centre_eV": -2.6, "lower_mark_eV": -5.9, "upper_mark_eV": -1.0}}, "states_at_the_fermi_level_per_eV_per_atom": 0.4, "mean_states_per_eV_per_atom_in_ranges_from_the_fermi_level": {"−1.5 to 0 eV": 0.54, "−0.3 to 0 eV": 0.42, "0 to 0.3 eV": 0.64, "0 to 1.5 eV": 0.54}, "shares_at_the_fermi_level_percent": {"Sn 5p": 31, "Ba 5d": 30, "Bi 6p": 26, "Sn 5s": 6, "Bi 6s": 3, "the rest": 5}, "states_at_the_fermi_level_per_eV_per_atom_of_its_element": {"Ba 5d": 0.36, "Sn 5s": 0.068, "Sn 5p": 0.38, "Bi 6s": 0.031, "Bi 6p": 0.32}}, "ground_state": {"method": "r²SCAN+rVV10", "program": "our DFT code", "energy_above_hull_meV_per_atom": 83, "magnetic_order": "none"}, "notes_on_the_results": {"notes": ["Within 1.5 eV of the Fermi level the density of states, per eV and atom and averaged over about 0.1 eV, is highest (0.97) at the lower end of that range. Within 1.5 eV of the Fermi level it is lowest (0.33) at −0.55 eV."]}, "run_times": {"this_property": ["Our DFT code, r²SCAN+rVV10 single point with density of states, 2 runs (6 atoms, 8×8×8 k-mesh, 14×14×14 k-mesh for the density of states): 32 to 35 s each on 16 vCPUs.", "Of these, the runs added for the analysis of the shells (methods run: r²SCAN+rVV10) used 9.3 vCPU-minutes.", "Of these, the runs added for the analysis of the Fermi level (methods run: r²SCAN+rVV10) used 8.5 vCPU-minutes.", "A calculation may also rest on runs that weren't added for it."]}}